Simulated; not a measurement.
{"formula": "Ba3Er2P4S16", "space_group": "Pbcn", "property": "a calculation that gave no result", "of": "the band gap in LAK, TASK, mTASK or HLE17, semilocal stand-ins for a hybrid", "method": {"name": "a meta-GGA made for gaps, starting from the crystal as relaxed in r²SCAN", "program": "VASP 6.6.1", "settings": {"functional": "TASK"}, "in_general": "Each meta-GGA is self-consistent on the ground state's structure and magnetic order, without spin–orbit coupling. Against measured gaps, our mean signed errors for s–p semiconductors and for insulators over 4.5 eV were: TASK +0.1 and −0.5 eV, mTASK +0.4 and +0.5, LAK −0.2 and −2.4, HLE17 −0.3 and −1.7, and r²SCAN −0.6 and −2.5. All were low for oxides with empty d shells, and TASK averaged −0.7 in oxides and fluorides. VASP gives the levels, and our own scripts find the band edges. Any check in GPAW calls Libxc through a wrapper of our own for LAK and HLE17, and makes some of its PAW files afresh.", "caveats": ["Our PAW files hold the 4f electrons of Er in the core, as those of a trivalent ion, so its 4f moments and levels are left out unless a method treats that shell by name."]}, "notes": ["Its times may leave out other runs that it had begun."], "structure": {"cell": {"a": 19.251, "b": 10.324, "c": 12.657}, "sites": [["Ba", "4c", 0, 0.117, 0.25], ["Ba", "8d", 0.2269, 0.2103, 0.6086], ["Er", "8d", 0.0731, 0.3721, 0.8874], ["P", "8d", 0.102, 0.495, 0.14], ["P", "8d", 0.131, 0.0643, 0.9514], ["S", "8d", 0.0159, 0.3881, 0.0984], ["S", "8d", 0.0321, 0.1217, 0.9152], ["S", "8d", 0.068, 0.3209, 0.6706], ["S", "8d", 0.1472, 0.0709, 0.1125], ["S", "8d", 0.1499, 0.1138, 0.3938], ["S", "8d", 0.1512, 0.4339, 0.2701], ["S", "8d", 0.1666, 0.4955, 0.5138], ["S", "8d", 0.191, 0.2106, 0.8854]], "relaxed_in": "r²SCAN", "starting_structure": "a measured one from the Crystallography Open Database"}, "notes_on_the_results": {"notes": ["It was stopped before it finished."]}, "run_times": {"this_calculation": ["VASP, TASK ground state and band-edge search, unfinished (100 atoms, 4 k-points): 8.0 h on 60 vCPUs (AMD EPYC)."]}}